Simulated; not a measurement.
{"material": "amorphous SiO₂/largely crystalline HfO₂ with an oxide layer of 75% Al and 25% Ag", "family": "dipole layers between amorphous silica and largely crystalline hafnia", "design": {"dopant": "Al", "codopant": "Ag", "share": 25}, "added_cations_1e14_per_cm2": {"Ag": 1.81, "Al": 5.44}, "method": "Learned potentials made this structure. NEP89 quenched the two films, and PET-MAD relaxed them, and then, with every mass set to 25 u, melted the middle of the stack at 5000 K, held it at 3200 K for 4.5 ps, cooled it to 1400 K in 9 ps and then to 100 K, and relaxed it. r²SCAN at 500 eV (PAW, Γ point, dipole correction) then relaxed it for up to 12 steps, towards 0.12 eV/Å. Atoms tagged 0 stayed where the potentials put them, and those tagged 2 moved as one body. The undoped stacks' and crystalline oxides' values were calculated beforehand in the DFT code, with the same PAW files. A threshold shift is the vacuum step of a blank, which is the same stack with a layer of HfO₂, less this stack's.", "check_against_measurements": "This method missed its check: for six elements, differences between mean shifts were 0.32 V off, where 0.25 was allowed and predicting no change gives 0.44. That supports a large change's direction, and not its size. The other quantities are unchecked. No measured shift was compared for Ag. Measured with Al alone, in other stacks: +40 mV for each 10¹⁴/cm² (Suarez-Segovia et al., IEEE Electron Device Letters), and +0.12 V for 0.56 nm of its oxide (Zheng et al., IEEE Transactions on Electron Devices, 2022).", "limits": "There is no silicon channel, gate metal or fixed charge, and the layer was put at the interface by hand. The potentials have no explicit long-range electrostatics. PET-MAD's energies favour large dipoles more than r²SCAN's do, so it probably exaggerates differences between layers. The slab's free faces can set its gap. The melt's height is fixed by an assumed volume for each oxide, which the added thickness mostly repeats.", "note": "This is one small glass. Its step scatters from glass to glass by 0.6 to 1.2 V, depending on the layer, so only the mean of many is a prediction. A state's shares are as the DFT code divides it among the atoms, and another division would give other shares.", "zero_of_the_shifts": "The blank only adds HfO₂ to HfO₂, which should shift nothing, yet its vacuum step lies 0.26 ± 0.05 V from that of the stack with no layer, for an unknown cause. So the zero of these shifts is unsure by about that much, and those from the blank were mostly more negative than the measured ones.", "threshold_shift_of_all_cells_V": {"mean": -0.353, "standard_error": 0.078, "cells": 125, "mean_from_the_stack_with_no_layer": -0.095}, "r2SCAN": {"vacuum_step_hafnia_less_silica_eV": -0.9, "slab_gap_eV": 3.397, "highest_filled_state_shares": {"O": 0.39, "Si": 0.02, "Hf": 0.0, "Al": 0.01, "Ag": 0.58}, "lowest_empty_state_shares": {"O": 0.5, "Si": 0.36, "Hf": 0.01, "Al": 0.03, "Ag": 0.1}, "threshold_shift_V": -0.925, "largest_force_left_eV_per_angstrom": 0.092, "dopants": {"Ag": {"effective_coordination_number": 4.74, "oxygen_bond_angstrom": 2.5, "share_of_its_oxygens_on_Si": 0.7, "share_of_its_oxygens_on_Hf": 0.3}, "Al": {"effective_coordination_number": 4.08, "oxygen_bond_angstrom": 1.783, "share_of_its_oxygens_on_Si": 0.65, "share_of_its_oxygens_on_Hf": 0.35}}, "Si_O_Si_bridges": 40, "oxygens_on_one_Si": 15, "O_O_bonds": 0}, "structure_from_the_learned_potentials": {"cell_angstrom": [10.5, 10.5, 28.0], "elements": "O Si O O O O O O Si Si O O O Si O O O Si O O Si O O O Si Si O Si Si Si Si O O O O O O Si Si O Si O Si O O O O O Si Si O O O Si O O O Si O O Si O Si O O Si Si O O O O O Hf O O O Hf O O O O O O O O O Hf O Hf O O O O O O O Hf O O O O O Hf O Hf O O O Hf O Hf Hf Hf O O O Hf O Hf Hf O O O Hf Hf O Hf O Hf O O Hf O O O Hf O Hf Hf Hf O Hf O O O Al O O O Al O O O O Ag Ag O Al Al O Al Al", "tags": "110000110001111101010001101100011000100010010101110001001001010101101000212111222211222212122122111221111212222212121111211221222122111112122111111111111111111111", "positions_angstrom": [[0.927, 2.479, 13.155], [0.743, 1.191, 9.187], [7.84, 9.416, 5.555], [8.157, 5.403, 7.344], [1.144, 0.239, 5.802], [3.814, 4.537, 5.542], [6.027, 8.827, 10.324], [6.842, 0.835, 9.566], [5.002, 1.686, 6.077], [2.759, 5.348, 6.505], [5.724, 2.92, 5.331], [1.141, 8.903, 12.243], [4.03, 9.152, 12.123], [7.071, 8.446, 14.237], [8.936, 3.105, 11.869], [5.405, 6.867, 12.033], [7.448, 3.324, 8.853], [8.653, 4.643, 11.437], [1.737, 1.59, 7.924], [4.363, 0.184, 9.683], [8.158, 5.497, 5.717], [0.932, 2.723, 5.604], [3.029, 6.828, 5.923], [9.138, 4.902, 9.852], [9.236, 6.332, 14.104], [9.995, 9.21, 8.607], [9.957, 8.773, 10.164], [1.84, 1.815, 14.288], [6.322, 9.556, 6.121], [4.019, 7.942, 6.539], [8.679, 4.283, 8.394], [5.044, 5.485, 9.945], [9.22, 5.618, 12.616], [1.177, 5.092, 6.404], [6.14, 9.698, 7.739], [0.122, 8.522, 5.559], [0.468, 2.449, 10.131], [4.744, 5.787, 8.401], [5.435, 4.437, 5.786], [9.903, 0.354, 8.657], [5.541, 5.33, 11.523], [5.652, 0.36, 5.461], [0.051, 3.935, 6.182], [3.828, 1.723, 12.04], [9.838, 3.474, 7.576], [5.126, 2.705, 9.996], [8.956, 8.503, 7.595], [3.211, 2.762, 14.648], [0.321, 9.763, 11.198], [6.301, 2.247, 8.923], [4.578, 7.365, 7.976], [5.369, 8.294, 5.707], [9.338, 4.465, 5.228], [5.435, 8.48, 11.835], [8.583, 6.984, 5.316], [2.973, 9.179, 6.448], [2.358, 0.365, 13.9], [1.333, 9.26, 6.405], [5.412, 1.902, 7.622], [4.896, 4.282, 12.623], [9.041, 8.372, 5.973], [6.656, 2.471, 19.108], [1.845, 1.586, 6.304], [6.543, 9.148, 12.855], [5.596, 4.886, 7.348], [4.295, 1.481, 10.597], [5.876, 10.033, 9.288], [3.397, 1.702, 5.894], [9.875, 0.437, 11.837], [3.217, 5.222, 8.088], [0.969, 8.95, 7.962], [6.674, 5.241, 5.087], [6.503, 7.757, 22.486], [1.54, 4.452, 17.129], [10.46, 6.018, 22.86], [4.225, 7.688, 17.273], [8.055, 9.381, 17.423], [1.304, 2.362, 18.565], [2.401, 9.514, 22.907], [5.206, 9.506, 22.856], [2.72, 4.259, 21.083], [0.0, 4.27, 20.897], [1.317, 9.727, 18.428], [6.94, 7.646, 17.223], [2.402, 6.008, 22.901], [7.976, 0.76, 21.096], [6.502, 0.757, 22.483], [7.648, 9.511, 22.913], [0.251, 4.286, 18.735], [0.007, 0.761, 20.9], [1.663, 7.683, 16.955], [10.452, 2.522, 22.851], [2.726, 0.759, 21.092], [8.507, 7.802, 13.95], [5.257, 7.751, 20.898], [7.978, 7.764, 21.102], [3.078, 9.472, 17.391], [3.26, 6.182, 15.533], [6.806, 4.166, 17.122], [5.249, 4.256, 20.89], [2.396, 2.513, 22.902], [6.592, 9.6, 18.798], [5.283, 0.889, 18.76], [9.351, 9.458, 19.218], [2.618, 2.697, 16.984], [0.008, 7.775, 20.907], [4.087, 4.205, 17.278], [7.972, 4.265, 21.09], [3.84, 6.008, 21.373], [7.643, 2.51, 22.902], [9.09, 6.014, 21.386], [1.252, 4.263, 22.48], [2.914, 5.918, 17.576], [5.255, 0.753, 20.895], [0.261, 6.516, 14.562], [5.205, 6.002, 22.852], [5.627, 7.684, 18.791], [4.141, 2.545, 19.293], [0.241, 7.774, 18.668], [8.12, 5.904, 17.371], [5.201, 2.509, 22.849], [8.344, 5.645, 15.292], [9.392, 7.807, 17.197], [1.258, 7.764, 22.49], [1.253, 0.763, 22.485], [4.161, 6.0, 19.233], [3.842, 9.51, 21.379], [7.648, 6.007, 22.911], [9.086, 2.514, 21.377], [6.67, 5.916, 18.959], [10.458, 9.522, 22.871], [3.836, 2.51, 21.372], [1.395, 6.091, 19.003], [3.644, 0.921, 17.402], [6.415, 1.115, 16.959], [7.99, 2.53, 17.639], [9.329, 2.489, 19.278], [6.498, 4.258, 22.478], [0.034, 0.776, 18.793], [9.094, 9.514, 21.391], [2.727, 7.762, 21.095], [5.462, 4.21, 18.776], [4.074, 9.499, 19.15], [9.386, 6.039, 19.119], [5.734, 1.602, 14.149], [10.414, 2.14, 11.784], [1.26, 1.799, 15.826], [5.879, 7.429, 14.696], [2.759, 8.273, 14.46], [2.579, 9.37, 13.088], [7.063, 4.878, 11.407], [9.31, 4.117, 17.368], [1.422, 0.084, 10.218], [9.102, 0.752, 17.319], [7.606, 1.321, 12.764], [5.975, 5.024, 14.909], [7.237, 9.695, 15.331], [4.507, 2.69, 13.422], [4.301, 7.792, 15.351], [4.53, 9.64, 15.773], [1.722, 7.067, 15.197], [5.796, 0.373, 15.438]]}, "structure_after_r2SCAN": {"cell_angstrom": [10.5, 10.5, 28.0], "elements": "O Si O O O O O O Si Si O O O Si O O O Si O O Si O O O Si Si O Si Si Si Si O O O O O O Si Si O Si O Si O O O O O Si Si O O O Si O O O Si O O Si O Si O O Si Si O O O O O Hf O O O Hf O O O O O O O O O Hf O Hf O O O O O O O Hf O O O O O Hf O Hf O O O Hf O Hf Hf Hf O O O Hf O Hf Hf O O O Hf Hf O Hf O Hf O O Hf O O O Hf O Hf Hf Hf O Hf O O O Al O O O Al O O O O Ag Ag O Al Al O Al Al", "tags": "110000110001111101010001101100011000100010010101110001001001010101101000212111222211222212122122111221111212222212121111211221222122111112122111111111111111111111", "positions_angstrom": [[0.874, 2.295, 13.33], [0.736, 1.214, 9.187], [7.84, 9.416, 5.555], [8.157, 5.403, 7.344], [1.144, 0.239, 5.802], [3.814, 4.537, 5.542], [6.018, 8.748, 10.114], [6.848, 0.83, 9.568], [5.002, 1.686, 6.077], [2.759, 5.348, 6.505], [5.724, 2.92, 5.331], [1.324, 9.01, 12.177], [4.268, 9.502, 11.935], [7.511, 8.497, 13.802], [8.97, 3.17, 11.864], [5.247, 6.962, 11.916], [7.448, 3.324, 8.853], [8.746, 4.696, 11.366], [1.737, 1.59, 7.924], [4.345, 0.217, 9.572], [8.158, 5.497, 5.717], [0.932, 2.723, 5.604], [3.029, 6.828, 5.923], [9.155, 4.921, 9.788], [9.686, 6.478, 13.668], [9.995, 9.21, 8.607], [10.008, 8.776, 10.166], [1.914, 1.721, 14.409], [6.322, 9.556, 6.121], [4.019, 7.942, 6.539], [8.679, 4.283, 8.394], [5.171, 5.453, 9.897], [9.634, 5.698, 12.244], [1.177, 5.092, 6.404], [6.14, 9.698, 7.739], [0.122, 8.522, 5.559], [0.486, 2.444, 10.178], [4.744, 5.787, 8.401], [5.435, 4.437, 5.786], [9.903, 0.354, 8.657], [5.6, 5.421, 11.483], [5.652, 0.36, 5.461], [0.051, 3.935, 6.182], [3.575, 1.811, 11.913], [9.838, 3.474, 7.576], [5.133, 2.668, 10.021], [8.956, 8.503, 7.595], [3.284, 2.706, 14.534], [0.386, 9.783, 11.164], [6.295, 2.247, 8.926], [4.578, 7.365, 7.976], [5.369, 8.294, 5.707], [9.338, 4.465, 5.228], [5.514, 8.545, 11.654], [8.583, 6.984, 5.316], [2.973, 9.179, 6.448], [2.453, 0.243, 14.103], [1.333, 9.26, 6.405], [5.412, 1.902, 7.622], [4.937, 4.312, 12.483], [9.041, 8.372, 5.973], [7.154, 2.585, 18.492], [1.845, 1.586, 6.304], [6.812, 9.137, 12.464], [5.596, 4.886, 7.348], [4.198, 1.472, 10.539], [5.852, 10.058, 9.242], [3.397, 1.702, 5.894], [9.912, 0.436, 11.791], [3.217, 5.222, 8.088], [0.969, 8.95, 7.962], [6.674, 5.241, 5.087], [7.023, 7.877, 21.84], [2.085, 4.482, 16.624], [10.979, 6.138, 22.214], [4.706, 7.743, 16.676], [8.605, 9.503, 16.843], [1.878, 2.589, 18.357], [2.921, 9.634, 22.261], [5.726, 9.626, 22.21], [3.24, 4.379, 20.437], [0.52, 4.39, 20.25], [1.844, 9.818, 17.82], [7.459, 7.789, 16.668], [2.922, 6.128, 22.255], [8.495, 0.88, 20.449], [7.021, 0.877, 21.837], [8.167, 9.63, 22.267], [0.746, 4.415, 18.155], [0.526, 0.881, 20.253], [2.151, 7.73, 16.384], [10.972, 2.641, 22.204], [3.245, 0.879, 20.446], [8.976, 7.949, 13.445], [5.776, 7.871, 20.252], [8.498, 7.884, 20.456], [3.561, 9.548, 16.719], [3.739, 6.16, 14.984], [7.319, 4.296, 16.524], [5.769, 4.376, 20.244], [2.915, 2.633, 22.256], [7.112, 9.75, 18.191], [5.836, 0.953, 18.125], [9.89, 9.62, 18.557], [3.25, 2.783, 16.84], [0.528, 7.895, 20.261], [4.634, 4.324, 16.706], [8.492, 4.385, 20.444], [4.36, 6.128, 20.727], [8.163, 2.63, 22.255], [9.61, 6.134, 20.74], [1.772, 4.382, 21.834], [3.405, 6.0, 17.028], [5.775, 0.873, 20.249], [0.721, 6.577, 14.081], [5.725, 6.122, 22.206], [6.118, 7.829, 18.174], [4.6, 2.652, 18.591], [0.764, 7.915, 18.06], [8.63, 6.046, 16.833], [5.72, 2.629, 22.203], [8.771, 5.792, 14.803], [9.913, 7.92, 16.582], [1.778, 7.884, 21.844], [1.772, 0.883, 21.838], [4.687, 6.115, 18.625], [4.361, 9.63, 20.732], [8.168, 6.127, 22.265], [9.605, 2.634, 20.73], [7.181, 6.044, 18.373], [10.977, 9.642, 22.224], [4.356, 2.63, 20.726], [1.897, 6.212, 18.434], [4.218, 0.953, 16.771], [6.878, 1.269, 16.338], [8.496, 2.65, 17.012], [9.833, 2.579, 18.608], [7.018, 4.378, 21.832], [0.627, 0.968, 17.998], [9.614, 9.634, 20.744], [3.246, 7.882, 20.449], [6.024, 4.345, 18.168], [4.596, 9.57, 18.495], [9.896, 6.18, 18.526], [5.836, 1.662, 13.673], [10.428, 2.151, 11.851], [1.545, 1.684, 16.027], [6.415, 7.394, 14.271], [3.258, 8.246, 13.986], [2.804, 9.527, 12.914], [7.186, 5.136, 11.535], [9.816, 4.252, 16.77], [1.462, 0.102, 10.163], [9.545, 0.875, 16.646], [7.59, 1.118, 12.179], [6.45, 4.931, 14.442], [7.686, 9.811, 14.795], [4.496, 2.73, 13.219], [4.797, 7.754, 14.813], [5.031, 9.635, 15.159], [2.211, 7.049, 14.673], [6.192, 0.444, 14.907]]}, "run_times": ["melt and quench of 2 cells with the learned potential PET-MAD, 64 runs (162 atoms): 2,179 to 6,500 s each on 4 vCPUs (AMD EPYC, Intel Xeon).", "r²SCAN relaxation, 127 runs (162 atoms): 92 to 948 s each on 16 vCPUs (AMD EPYC, Intel Xeon).", "HSE06 single point, 4 runs (162 atoms): 328 to 1,134 s each on 16 vCPUs (AMD EPYC, Intel Xeon)."]}